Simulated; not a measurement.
{"formula": "Ca5Ag4Au", "space_group": "P4/mmm", "property": "plasma frequency and Fermi velocity", "method": {"name": "r²SCAN", "program": "The DFT code and BoltzTraP2 26.3.1", "known_error": "In our tests on 28 metals, its plasma frequencies missed the measured ones by 13% in the median and were mostly too high, most of all in the magnets Fe and FeSn, at 1.7 and 2.6 times the measured."}, "notes": ["BoltzTraP2 interpolated the bands from 3672 irreducible k-points. The sums over the Fermi surface are at 300 K, without spin–orbit coupling. The plasma frequency is Drude's, unscreened. All electrons are taken to have one mean free path λ, which isn't calculated. Correlations that make electrons heavier are left out."], "structure": {"cell": {"a": 3.672, "c": 18.323}, "sites": [["Ca", "1a", 0, 0, 0], ["Ca", "2g", 0, 0, 0.2016], ["Ca", "2g", 0, 0, 0.405], ["Ag", "2h", 0.5, 0.5, 0.1009], ["Ag", "2h", 0.5, 0.5, 0.3019], ["Au", "1d", 0.5, 0.5, 0.5]], "relaxed_in": "r²SCAN", "starting_structure": "a calculated one from the Alexandria database"}, "values": {"plasma_frequency_eV": 6.05, "rms_fermi_velocity_1e5_m_per_s": 6.74, "resistivity_times_mean_free_path_1e-16_ohm_m2": 10.3, "lowest_plasma_frequency_eV": 5.98, "highest_plasma_frequency_eV": 6.19, "resistivity_times_mean_free_path_along_best_axis_1e-16_ohm_m2": 10.3, "resistivity_times_mean_free_path_along_worst_axis_1e-16_ohm_m2": 10.3}, "ground_state": {"method": "r²SCAN", "program": "dft", "energy_above_hull_meV_per_atom": 31, "magnetic_order": "none"}, "notes_on_the_results": {"notes": ["The plasma frequency is 5.98 eV in the ab plane and 6.19 along c, with a root mean square of 6.05. On their own k-mesh, these sums have 0.76 states per eV and atom at the Fermi level."]}, "run_times": {"this_property": ["r²SCAN single point with band energies (10 atoms, 256 k-points, bands at 45 k-points): 28 s on 4 vCPUs (AMD EPYC).", "r²SCAN single point with band energies, 14 runs (10 atoms, 256 k-points): from 14 s (bands at 240 k-points) to 30 s (bands at 918 k-points) on 16 vCPUs (AMD EPYC), summing to 5.3 min.", "BoltzTraP2, band interpolation and Boltzmann transport, 5 runs (10 atoms, 11 bands): from 18 s (108 irreducible k-points) to 34 s (1,368 irreducible k-points) on 4 vCPUs (AMD EPYC), summing to 1.9 min.", "BoltzTraP2, band interpolation and Boltzmann transport (10 atoms, 11 bands, 3,672 irreducible k-points): 73 s on 32 vCPUs (Intel Xeon).", "Together these used 2.2 vCPU-hours."]}}